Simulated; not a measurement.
{"step": "SiH3N(CH3)2* → N(CH3)2* + SiH3*", "face": "IrSi(011)", "about": "Part of a network of reactions for the thermal atomic layer deposition of IrSi on itself. The slab was cut from the crystal at rev-vdW-DF2's lattice (a = 5.556, b = 3.295, c = 6.265 Å), and is 7.4 Å thick, with its lowest 50% of atoms held and Si outermost. In rev-vdW-DF2 it had the lowest surface energy, by only 1 to 3%, of 38 endings of 9 low-index faces that aren't polar, each in its smallest cell, at chemical potentials midway between those of the film's equilibria with its two neighbouring solids. In rev-vdW-DF2's tests of this slab with Cl, CO and an adatom, a finer k-mesh than the energies' moved an energy of adsorption by up to 0.03 eV (1.6%), and more held layers by 0.07 eV (4.1%), where the percentages are of those energies' mean size.", "method": "Plane-wave PAW DFT in our DFT code. rev-vdW-DF2 made the structures and vibrations, from starts that learned potentials proposed, and r²SCAN+rVV10, optB88-vdW and RPBE are single points on those structures. optB88-vdW is close kin to rev-vdW-DF2, so their agreement shows little, and RPBE has no dispersion, so it binds large fragments too weakly. A star marks what is adsorbed. Each fragment is alone in its cell on a clean face, where a film that grows is crowded and rough. Energies are electronic, with no zero-point energy unless they say so. The slab is Ir48Si48, with its lowest 48 atoms held, in a cell of 1.57 nm² by 25 Å, with a dipole correction. Its k-mesh is 2×2 shifted for structures and 2×2 shifted for energies, which are extrapolated from a Gaussian smearing of 0.2 eV. Each energy had a search for lower electronic states. rev-vdW-DF2's also tested for a magnet, and the other methods have spin only where it found one. Wavenumbers are with the slab held still, so by the reduced mass the stretch of a bond to one of its atoms is too low, by up to about half where that atom is much the lighter. Reactants and products are each at their lowest found, and apart, from runs that aren't among those timed here. For a metal complex that any cycle doses, a whole silane, H2, O2, O3 and N2O, that is only among the forms in which it lands from the gas. Free molecules and solids were relaxed in rev-vdW-DF2 too, in cells and meshes of their own, and each method has one cutoff for them and the slab. Atoms count as bonded within 1.22 times the sum of their covalent radii plus 0.1 Å, and hollows of different stacking aren't told apart.", "search": "The learned potential PET-MAD began 36 scans and 80 guesses with the bonds half made, and refined the lowest. Another learned potential climbed from 32 copies of the lowest tops. DFT tried 1 of the lowest paths, and a lower one may exist. Moves between sites and conformers are taken to be faster than the step. One calculator jumped between all these structures, which is the likely cause of any warning on its trajectory's energy.", "known_errors": ["Against 15 barriers of small molecules on Ru, Rh, Ir and NiAl, derived from measurements (three are those of functionals that match molecular beams, one of them RPBE), the mean absolute error was 0.41 eV (46% of the mean size) in rev-vdW-DF2, 0.50 (55%) in r²SCAN+rVV10, 0.35 (39%) in optB88-vdW and 0.16 (18%) in RPBE. On average rev-vdW-DF2 put the 7 from the gas 0.56 eV (77%) too low, the 5 splittings on the surface 0.29 eV (31%) too low and the 3 recombinations 0.28 eV (22%) too high. In rev-vdW-DF2, 29 differences between them of over 0.2 eV (0.87 on average) were 58% off, and 86% had the right sign. So rev-vdW-DF2 missed our pass mark (0.2 eV and 25%, with differences under 50% off and 85% right in sign). RPBE met it. Trends between faces are barely tested. No measured case had a halogen, a precursor or a large ligand, or was on Mo or a silicide.", "A random 162 steps were searched again on PET-MAD alone, about three times as hard and from another seed. In rev-vdW-DF2 its top was over 0.1 eV lower (about 14% of a typical barrier) in 24, and that much higher in 11. Only 10 of the lower ones were converged saddles that lead to the products, and those were at most 0.5 eV lower.", "As a test of the program alone, VASP made r²SCAN+rVV10 single points on the same structures for 1099 steps of smaller fragments without spin. Its barriers differed from our DFT code's by a mean 0.004 eV (0.6% of their mean size), and by at most 0.03."], "outcome": "On the lowest proposed path DFT couldn't converge this step's saddle, so the barrier is only an estimate, which may be too high or too low. The top is no stationary point: DFT relaxed it with its reacting coordinates held where PET-MAD's path was highest, and with springs on any other bond within the adsorbate that was about to part. ", "reaction_energy_eV": {"rev-vdW-DF2": -0.81, "r²SCAN+rVV10": -0.95, "optB88-vdW": -0.69, "RPBE": -0.98, "range": "0.29 eV, 34% of their mean size (0.26 eV without RPBE)", "signs": "agree"}, "in_rev-vdW-DF2": {"apart": {"SiH3N(CH3)2*": "N to 1 Si", "N(CH3)2*": "N to 1 Si", "SiH3*": "Si to 2 Ir; H to 1 Ir"}, "at_the_top": {"bonds_to_the_slab_Å": {"N5–Si(s)": [1.83], "Si10–Ir(s)": [2.29], "Si10–Si(s)": [2.92], "H13–Ir(s)": [1.68]}, "own_bonds_Å": {"C1–N5": 1.46, "N5–C6": 1.47, "Si10–H11": 1.5, "Si10–H12": 1.49, "Si10–H13": 1.77}, "bader_charge_e": 0.06, "bader_charges_e": {"C1": 0.32, "N5": -1.39, "C6": 0.31, "Si10": 2.23}, "work_function_eV": {"clean": 4.95, "with_it": 4.32}, "d_band_centre_of_the_bonded_atoms_when_clean_eV": -2.14, "largest_move_of_a_slab_atom_Å": 0.33, "wavenumbers_cm-1": "152i 30i 79 113 143 196 234 271 278 303 343 393 435 503 519 655 901 907 936 1032 1073 1123 1136 1222 1386 1409 1415 1432 1433 1451 1757 2117 2160 2880 2907 2957 2971 3012 3016", "structure_Å": "C1 0.00 0.00 2.72; H2 -0.50 0.82 2.18; H3 -0.36 -0.03 3.76; H4 1.09 0.21 2.73; N5 -0.27 -1.28 2.06; C6 0.34 -2.41 2.77; H7 1.45 -2.32 2.75; H8 0.00 -2.43 3.82; H9 0.08 -3.36 2.28; Si10 -2.72 -1.71 1.83; H11 -2.79 -2.47 3.11; H12 -3.07 -0.29 2.11; H13 -3.64 -2.91 0.91; Si(s) -0.31 -1.37 0.23; Ir(s) -2.50 -2.57 -0.29"}}, "notes": ["SiH3N(CH3)2* is taken as it lands from the gas, with no full bond from its Si to the slab. A form with one may be much lower, and may be the one in which it lands on another face."], "doubts": ["Some of these results are doubtful; see the notes after them."], "notes_on_the_results": {"doubts": ["SiH3N(CH3)2* has a pose 0.61 eV lower in rev-vdW-DF2 that counts as broken, though its Si–H distance is only 2.02 Å, so its energy depends on where a bond is taken to end.", "On PET-MAD the molecule broke as it landed in 19 of 112 tries, so it probably also has a faster way to split than this one."]}, "run_times": ["a search for a fragment's poses with the learned potential PET-MAD (109 atoms): 1,099 s on 16 vCPUs (AMD EPYC).", "a search for a step's saddles with the learned potential PET-MAD (109 atoms): 5,318 s on 16 vCPUs (AMD EPYC).", "rev-vdW-DF2 search for a saddle and its ends in our DFT code, with the learned potential PET-MAD choosing the steps (109 atoms): 3,638 s on 16 vCPUs (AMD EPYC).", "rev-vdW-DF2 relaxation of a slab in our DFT code (96 atoms): 55 s on 16 vCPUs (AMD EPYC).", "rev-vdW-DF2 single point on a slab in our DFT code, with a search for lower electronic states, 3 runs (96 to 109 atoms): 29 to 266 s each on 16 vCPUs (AMD EPYC).", "r²SCAN+rVV10 single point on a slab in our DFT code, with a search for lower electronic states, 2 runs (96 to 109 atoms): 116 to 167 s each on 16 vCPUs (AMD EPYC).", "optB88-vdW single point on a slab in our DFT code, with a search for lower electronic states, 2 runs (96 to 109 atoms): 31 to 127 s each on 16 vCPUs (AMD EPYC, Intel Xeon).", "RPBE single point on a slab in our DFT code, with a search for lower electronic states, 2 runs (96 to 109 atoms): 21 to 43 s each on 16 vCPUs (AMD EPYC, Intel Xeon).", "searches for saddles and their ends with a learned potential, and not DFT (109 atoms): 20 s on one shared H100.", "rev-vdW-DF2 force constants of an adsorbate by finite differences in our DFT code, 3 runs (109 atoms): 506 to 1,137 s each on 16 vCPUs (AMD EPYC, Intel Xeon)."]}